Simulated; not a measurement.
{"formula": "C19H14O2", "space_group": "P-1", "property": "electric field gradients and quadrupole couplings", "method": {"name": "r²SCAN+rVV10", "program": "dft", "known_error": "In our tests on 74 crystals, 83 quadrupole couplings of various elements lay typically 10% from the measured ones, and within 25% four times in five, though small ones can be far off."}, "notes": ["The gradients are for atoms at rest. Vzz is the tensor's principal value of largest size. A coupling is the size of eQVzz/h, for the isotope's tabulated quadrupole moment Q (Stone, IAEA, INDC(NDS)-0833, 2021). A site's number counts its element's sites in the structure's order.", "Our tests had no ²H. Where water or a CH₃, NH₃ or NH₄ group turns, a measured coupling is an average, and can be far smaller.", "The remaining notes are on the crystal's structure and ground state.", "In a crystal of molecules, the gap in r²SCAN+rVV10 was typically 35 to 45% narrower than by G₀W₀ in our tests."], "caution": "Some of these results are doubtful; see the notes after them.", "values": {"sites": {"C1": {"Vzz_1e21_V_per_m2": 3.13, "asymmetry": 0.08}, "C2": {"Vzz_1e21_V_per_m2": 2.23, "asymmetry": 0.37}, "C3": {"Vzz_1e21_V_per_m2": 3.0, "asymmetry": 0.17}, "C4": {"Vzz_1e21_V_per_m2": 3.15, "asymmetry": 0.03}, "C5": {"Vzz_1e21_V_per_m2": 2.83, "asymmetry": 0.03}, "C6": {"Vzz_1e21_V_per_m2": 2.93, "asymmetry": 0.13}, "C7": {"Vzz_1e21_V_per_m2": -3.61, "asymmetry": 0.53}, "C8": {"Vzz_1e21_V_per_m2": 3.09, "asymmetry": 0.11}, "C9": {"Vzz_1e21_V_per_m2": 2.68, "asymmetry": 0.06}, "C10": {"Vzz_1e21_V_per_m2": 2.92, "asymmetry": 0.18}, "C11": {"Vzz_1e21_V_per_m2": 2.57, "asymmetry": 0.59}, "C12": {"Vzz_1e21_V_per_m2": 3.02, "asymmetry": 0.19}, "C13": {"Vzz_1e21_V_per_m2": 2.67, "asymmetry": 0.2}, "C14": {"Vzz_1e21_V_per_m2": 1.7, "asymmetry": 0.56}, "C15": {"Vzz_1e21_V_per_m2": -3.55, "asymmetry": 0.47}, "C16": {"Vzz_1e21_V_per_m2": 2.28, "asymmetry": 0.34}, "C17": {"Vzz_1e21_V_per_m2": 3.11, "asymmetry": 0.05}, "C18": {"Vzz_1e21_V_per_m2": 2.94, "asymmetry": 0.08}, "C19": {"Vzz_1e21_V_per_m2": 1.81, "asymmetry": 0.4}, "H1": {"Vzz_1e21_V_per_m2": 2.87, "asymmetry": 0.06, "isotope": "2H", "quadrupole_coupling_size_MHz": 0.198, "highest_NQR_line_MHz": 0.152}, "H2": {"Vzz_1e21_V_per_m2": 2.88, "asymmetry": 0.07, "isotope": "2H", "quadrupole_coupling_size_MHz": 0.199, "highest_NQR_line_MHz": 0.153}, "H3": {"Vzz_1e21_V_per_m2": 2.89, "asymmetry": 0.04, "isotope": "2H", "quadrupole_coupling_size_MHz": 0.2, "highest_NQR_line_MHz": 0.152}, "H4": {"Vzz_1e21_V_per_m2": 2.87, "asymmetry": 0.05, "isotope": "2H", "quadrupole_coupling_size_MHz": 0.198, "highest_NQR_line_MHz": 0.151}, "H5": {"Vzz_1e21_V_per_m2": 2.89, "asymmetry": 0.05, "isotope": "2H", "quadrupole_coupling_size_MHz": 0.2, "highest_NQR_line_MHz": 0.152}, "H6": {"Vzz_1e21_V_per_m2": 2.91, "asymmetry": 0.05, "isotope": "2H", "quadrupole_coupling_size_MHz": 0.201, "highest_NQR_line_MHz": 0.153}, "H7": {"Vzz_1e21_V_per_m2": 2.92, "asymmetry": 0.07, "isotope": "2H", "quadrupole_coupling_size_MHz": 0.202, "highest_NQR_line_MHz": 0.155}, "H8": {"Vzz_1e21_V_per_m2": 2.89, "asymmetry": 0.06, "isotope": "2H", "quadrupole_coupling_size_MHz": 0.2, "highest_NQR_line_MHz": 0.153}, "H9": {"Vzz_1e21_V_per_m2": 2.85, "asymmetry": 0.06, "isotope": "2H", "quadrupole_coupling_size_MHz": 0.197, "highest_NQR_line_MHz": 0.151}, "H10": {"Vzz_1e21_V_per_m2": 2.87, "asymmetry": 0.07, "isotope": "2H", "quadrupole_coupling_size_MHz": 0.198, "highest_NQR_line_MHz": 0.152}, "H11": {"Vzz_1e21_V_per_m2": 2.88, "asymmetry": 0.04, "isotope": "2H", "quadrupole_coupling_size_MHz": 0.199, "highest_NQR_line_MHz": 0.151}, "H12": {"Vzz_1e21_V_per_m2": 2.84, "asymmetry": 0.06, "isotope": "2H", "quadrupole_coupling_size_MHz": 0.197, "highest_NQR_line_MHz": 0.15}, "H13": {"Vzz_1e21_V_per_m2": 4.16, "asymmetry": 0.14, "isotope": "2H", "quadrupole_coupling_size_MHz": 0.287, "highest_NQR_line_MHz": 0.226}, "H14": {"Vzz_1e21_V_per_m2": 2.84, "asymmetry": 0.08, "isotope": "2H", "quadrupole_coupling_size_MHz": 0.197, "highest_NQR_line_MHz": 0.151}, "O1": {"Vzz_1e21_V_per_m2": 16.5, "asymmetry": 0.56, "Vzz_axis": "at 30° to its shortest bond (to C)", "isotope": "17O", "quadrupole_coupling_size_MHz": 10.2, "highest_NQR_line_MHz": 2.9}, "O2": {"Vzz_1e21_V_per_m2": -17.6, "asymmetry": 0.9, "Vzz_axis": "at 90° to the line to its nearest atom, an H", "isotope": "17O", "quadrupole_coupling_size_MHz": 10.9, "highest_NQR_line_MHz": 2.93}}}, "structure": {"cell": {"a": 8.564, "b": 8.692, "c": 10.087, "alpha": 82.07, "beta": 72.11, "gamma": 66.39}, "sites": [["C", "2i", 0.023, 0.2528, 0.2929], ["C", "2i", 0.0551, 0.3825, 0.3303], ["C", "2i", 0.0683, 0.1446, 0.7804], ["C", "2i", 0.1093, 0.1462, 0.6361], ["C", "2i", 0.1612, 0.1229, 0.2109], ["C", "2i", 0.1769, 0.0176, 0.85], ["C", "2i", 0.2268, 0.3807, 0.2867], ["C", "2i", 0.2605, 0.0206, 0.5606], ["C", "2i", 0.291, 0.3978, 0.8361], ["C", "2i", 0.2979, 0.5428, 0.872], ["C", "2i", 0.3269, 0.8906, 0.7749], ["C", "2i", 0.3299, 0.1256, 0.1655], ["C", "2i", 0.3683, 0.8932, 0.6297], ["C", "2i", 0.3659, 0.2545, 0.2021], ["C", "2i", 0.4063, 0.5309, 0.2774], ["C", "2i", 0.4121, 0.6758, 0.3165], ["C", "2i", 0.4358, 0.2896, 0.7394], ["C", "2i", 0.4475, 0.7478, 0.8475], ["C", "2i", 0.4483, 0.5822, 0.8148], ["H", "2i", 0.0509, 0.7589, 0.1606], ["H", "2i", 0.0503, 0.5151, 0.6063], ["H", "2i", 0.024, 0.2441, 0.5825], ["H", "2i", 0.1098, 0.7477, 0.6721], ["H", "2i", 0.138, 0.0193, 0.1839], ["H", "2i", 0.1455, 0.0168, 0.9623], ["H", "2i", 0.1731, 0.3695, 0.8814], ["H", "2i", 0.1846, 0.6303, 0.9441], ["H", "2i", 0.2933, 0.0232, 0.4478], ["H", "2i", 0.2957, 0.7601, 0.3886], ["H", "2i", 0.4377, 0.0246, 0.1023], ["H", "2i", 0.43, 0.1771, 0.7098], ["H", "2i", 0.4599, 0.6982, 0.0391], ["H", "2i", 0.4857, 0.7953, 0.5703], ["O", "2i", 0.2496, 0.5086, 0.3345], ["O", "2i", 0.3757, 0.779, 0.9934]], "relaxed_in": "r²SCAN+rVV10", "starting_structure": "a measured one from the Crystallography Open Database"}, "ground_state": {"method": "r²SCAN+rVV10", "program": "dft", "energy_above_hull_meV_per_atom": 195, "magnetic_order": "none"}, "notes_on_the_results": {"notes": ["By Löwdin's projections, O1's p orbital along the axis of Vzz holds 1.26 electrons, and the two across it 1.71 each on average; O2's p orbital along the axis of Vzz holds 1.92 electrons, and the two across it 1.48 each on average. These counts move charge from anions to cations, so they compare only between sites with like neighbours, and to about 0.03 electron. In our tests such counts followed large changes of a gradient, but not always those of about 10%.", "Where the asymmetry is near 1, Vzz's sign and axis say little.", "The remaining notes are on the crystal's structure and ground state.", "Its volume ends 7% smaller than in the measured structure from which it began. The calculation leaves out thermal and zero-point expansion."]}, "run_times": {"this_property": ["r²SCAN+rVV10 single point with electric field gradients (70 atoms, 75 k-points): 19 s on 16 vCPUs (AMD EPYC).", "r²SCAN+rVV10 single point (70 atoms, 75 k-points): 69 s on 16 vCPUs (Intel Xeon).", "Together these used 23 vCPU-minutes."]}}